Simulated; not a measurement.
{"formula": "Na2CeCrSe4", "space_group": "P2/m", "property": "plasma frequency and Fermi velocity", "method": {"name": "r²SCAN", "program": "The DFT code and BoltzTraP2 26.3.1", "known_error": "In our tests on 28 metals, its plasma frequencies missed the measured ones by 13% in the median and were mostly too high, most of all in the magnets Fe and FeSn, at 1.7 and 2.6 times the measured."}, "notes": ["BoltzTraP2 interpolated the bands from 2124 irreducible k-points. The sums over the Fermi surface are at 300 K, without spin–orbit coupling. The plasma frequency is Drude's, unscreened. All electrons are taken to have one mean free path λ, which isn't calculated. Correlations that make electrons heavier are left out.", "These are the figures of the magnetic order that is given, and can change much with that order.", "Where Ce's 4f states lie at the Fermi level, their correlation can make the real velocity and plasma frequency far lower.", "The remaining notes are on the crystal's structure and ground state.", "r²SCAN leaves the 4f electron of trivalent Ce at the Fermi level, which can make an insulator a metal. A partly filled 4f shell has several states in r²SCAN, and a calculation can end in one that is up to 0.1 eV per atom above the lowest.", "Without a U, r²SCAN can turn an insulating sulfide or selenide with moments into a metal, as r²SCAN did GaV₄S₈ in our tests, though most such metals had no gap in HSE06 either.", "r²SCAN can give a metal moments that are too large, or that the real one lacks, and can choose the wrong order."], "structure": {"cell": {"a": 6.955, "b": 4.062, "c": 7.304, "beta": 108.76}, "sites": [["Na", "1a", 0, 0, 0], ["Na", "1e", 0.5, 0.5, 0], ["Ce", "1f", 0, 0.5, 0.5], ["Cr", "1g", 0.5, 0, 0.5], ["Se", "2m", 0.2721, 0, 0.7291], ["Se", "2n", 0.2888, 0.5, 0.2867]], "relaxed_in": "r²SCAN", "starting_structure": "a calculated one from the Alexandria database"}, "values": {"plasma_frequency_eV": 0.86, "rms_fermi_velocity_1e5_m_per_s": 1.03, "resistivity_times_mean_free_path_1e-16_ohm_m2": 103, "lowest_plasma_frequency_eV": 0.67, "highest_plasma_frequency_eV": 0.97, "resistivity_times_mean_free_path_along_best_axis_1e-16_ohm_m2": 73.4, "resistivity_times_mean_free_path_along_worst_axis_1e-16_ohm_m2": 171, "spin_polarisation_of_current_percent": 100}, "ground_state": {"method": "r²SCAN", "program": "dft", "energy_above_hull_meV_per_atom": 88, "magnetic_order": "ferromagnetic"}, "notes_on_the_results": {"notes": ["The plasma frequency is 0.97 eV along b, 0.93 at 9° from the normal to the bc plane and 0.67 at 9° from c, with a root mean square of 0.86.", "The resistivity times λ is 73.4 × 10⁻¹⁶ Ω m² along b, 104 at 12° from the normal to the bc plane and 171 at 12° from c, with a harmonic mean of 103.", "The mean plasma frequency is 0.86 eV for the majority spin and 0.00 eV for the minority spin, which add in squares. In these sums the two spins have 0.66 and 0.00 states per eV and atom. With one relaxation time, the current's spin polarisation is 100%, in favour of the majority spin.", "The remaining notes are on the crystal's structure and ground state.", "The search for the ground state has two passes, and its times and messages cover both. That descent is used where it ends clearly lower. The competing phases had no such descent, so a magnetic one may have a lower state too, which would raise the crystal against it.", "The filling of the orbitals can lower the symmetry, and so split sites and k-points that would be equivalent. The space group, polarity and names of k-points here are those of the structure with any slight distortion averaged out."]}, "run_times": {"this_property": ["r²SCAN single point with band energies, 5 runs (8 atoms, 432 k-points, spin-polarised): from 6.4 min (bands at 288 k-points) to 12 min (bands at 113 k-points) on 4 vCPUs (Intel Xeon), summing to 44 min.", "r²SCAN single point with band energies, 3 runs (8 atoms, 432 k-points, spin-polarised): from 2.5 min to 4.5 min (both of those: bands at 1,062 k-points) on 16 vCPUs (Intel Xeon), summing to 11 min.", "r²SCAN search for the lowest filling of the orbitals with band energies, 5 runs (8 atoms, 432 k-points, spin-polarised): from 6.0 min to 11 min (both of those: bands at 320 k-points) on 4 vCPUs (Intel Xeon), summing to 39 min.", "r²SCAN search for the lowest filling of the orbitals with band energies, 3 runs (8 atoms, 432 k-points, spin-polarised): from 1.9 min (bands at 1,062 k-points) to 2.2 min (bands at 777 k-points) on 16 vCPUs (Intel Xeon), summing to 6.2 min.", "BoltzTraP2, band interpolation and Boltzmann transport, 4 runs (8 atoms, 3 bands): from 2 s (113 irreducible k-points) to 26 s (2,124 irreducible k-points) on 4 vCPUs (AMD EPYC), summing to 39 s.", "Together these used 10 vCPU-hours."]}}